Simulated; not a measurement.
{"formula": "Mg6AgAu3", "space_group": "P2_1/m", "property": "orbital make-up of the electronic states", "method": {"name": "r²SCAN, with Löwdin's projections of the states", "program": "our DFT code", "known_error": "In our tests on 61 crystals, our DFT code and VASP agreed within 0.05 eV on a centre and 1 point on a share nine times in ten, but another choice of orbitals often changes a share by 10 to 60% of itself, and typically moves a centre by 0.1 eV, or by 0.3 for an early metal's d and 0.7 for a metal's p."}, "notes": ["Our DFT code projects the states on free atoms' orbitals, made orthogonal by Löwdin's method, and our own script averages over energy, so counts and shares are approximate.", "A shell's centre is the mean energy of the middle 80% of its filled states, over all its element's atoms, and its marks are the means around their 10% and 90% points. Its count includes its share of the bonds, so a formally empty shell has one too.", "Energies are from the Fermi level, and states are counted down to −12 eV. A shell may have gaps between its marks, so its centre is a mean and needn't be a level. Weight in a distant band can pull a mark far out, and the centre too.", "Densities of states are of both spins, and are converged to about 5%, except beside narrow peaks and in dips. Those at the Fermi level are averaged over about 0.1 eV, so beside a steep edge they take in its tail.", "These states are calculated without spin–orbit coupling, which would split Au 5d."], "caution": "Some of these results are doubtful; see the notes after them.", "structure": {"cell": {"a": 8.07, "b": 4.716, "c": 10.084, "beta": 107.66}, "sites": [["Mg", "2e", 0.0361, 0.25, 0.4141], ["Mg", "2e", 0.2431, 0.25, 0.9952], ["Mg", "2e", 0.3528, 0.25, 0.3135], ["Mg", "2e", 0.4159, 0.25, 0.6141], ["Mg", "2e", 0.6682, 0.25, 0.203], ["Mg", "2e", 0.8538, 0.25, 0.8209], ["Ag", "2e", 0.5473, 0.25, 0.9043], ["Au", "2e", 0.1291, 0.25, 0.7074], ["Au", "2e", 0.7205, 0.25, 0.5249], ["Au", "2e", 0.9716, 0.25, 0.1204]], "relaxed_in": "r²SCAN", "starting_structure": "a calculated one from the Alexandria database"}, "values": {"filled_shells": {"Ag 4d": {"electrons_per_atom": 9.9, "centre_eV": -5.36, "lower_mark_eV": -5.9, "upper_mark_eV": -4.7}, "Au 5d": {"electrons_per_atom": 9.8, "centre_eV": -5.12, "lower_mark_eV": -6.0, "upper_mark_eV": -4.2}}, "states_at_the_fermi_level_per_eV_per_atom": 0.29, "mean_states_per_eV_per_atom_in_ranges_from_the_fermi_level": {"−1.5 to 0 eV": 0.3, "−0.3 to 0 eV": 0.29, "0 to 0.3 eV": 0.28, "0 to 1.5 eV": 0.27}, "shares_at_the_fermi_level_percent": {"Au 5d": 4, "Ag 4d": 1, "the rest": 95}, "states_at_the_fermi_level_per_eV_per_atom_of_its_element": {"Ag 4d": 0.024, "Au 5d": 0.041}}, "ground_state": {"method": "r²SCAN", "program": "our DFT code", "energy_above_hull_meV_per_atom": 44, "magnetic_order": "none"}, "notes_on_the_results": {"notes": ["Within 1.5 eV of the Fermi level the density of states, per eV and atom and averaged over about 0.1 eV, is highest (0.32) at −1.20 eV. Within 1.5 eV of the Fermi level it is lowest (0.25) at the upper end of that range.", "The rest of the states lies in shells that aren't named, such as most elements' outer s, or in no orbital, as between the atoms. At the Fermi level it is so large that the named shells are a poor description. Most metals' empty p shells aren't projected on, so their neighbours' counts and shares take in part of that weight."]}, "run_times": {"this_property": ["Our DFT code, r²SCAN single point with density of states (20 atoms, 160 k-points, 882-point k-mesh for the density of states): 76 s on 16 vCPUs (AMD EPYC)."]}}